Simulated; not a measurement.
{"formula": "Ho2Fe2O7", "space_group": "Fd-3m", "property": "orbital make-up of the electronic states", "method": {"name": "r²SCAN+U (U = 2.5 eV on Fe), with Löwdin's projections of the states", "program": "our DFT code", "known_error": "In our tests on eleven compounds of Cr to Ni, VASP's U, which acts on other orbitals than our DFT code's, gave the d states 1 to 9 points more of the valence edge, in one made the lowest empty state another band's, and moved the d states' centre up by up to 0.4 eV and the anion's p down by up to 0.6 in the five where those were compared, while another choice of orbitals often changes a share by 10 to 60% of itself."}, "notes": ["Our DFT code projects the states on free atoms' orbitals, made orthogonal by Löwdin's method, and our own script averages over energy, so counts and shares are approximate.", "A shell's centre is the mean energy of the middle 80% of its filled states, over all its element's atoms, and its marks are the means around their 10% and 90% points. Its count includes its share of the bonds, so a formally empty shell has one too.", "What a shell has below the lowest energy that is counted, as in the 2s bands of N, O and F, is left out, so its count can be short.", "Energies are from the Fermi level, and states are counted down to −12 eV. A shell may have gaps between its marks, so its centre is a mean and needn't be a level. Weight in a distant band can pull a mark far out, and the centre too.", "The U lowers the filled states of the shell that it acts on and raises the empty ones, so these figures depend on its size.", "Densities of states are of both spins, and are converged to about 5%, except beside narrow peaks and in dips. Those at the Fermi level are averaged over about 0.1 eV, so beside a steep edge they take in its tail.", "The rest of the states lies in shells that aren't named, such as most elements' outer s, or in no orbital, as between the atoms. Most metals' empty p shells aren't projected on, so their neighbours' counts and shares take in part of that weight.", "The d shell of Ho is wide enough to take in part of the neighbours' states, so its weight in the filled states and at the Fermi level can be too high.", "The remaining notes are on the crystal's structure and ground state.", "Ho is calculated as trivalent, with its 4f electrons held in the core, so their moment and levels are left out. Its PAW file is pslibrary's, regenerated with an added f projector that was set by agreement with VASP.", "r²SCAN+U can choose the wrong magnetic order, or give one to a crystal that really has none."], "caution": "The crystal's structure or ground state is in some doubt; see the notes after the results.", "structure": {"origin_choice": 2, "cell": {"a": 9.979}, "sites": [["Ho", "16c", 0, 0, 0], ["Fe", "16d", 0.5, 0.5, 0.5], ["O", "8a", 0.125, 0.125, 0.125], ["O", "48f", 0.418, 0.125, 0.125]], "relaxed_in": "r²SCAN+U (U = 2.5 eV on Fe)", "starting_structure": "a guess, made by putting other elements into another crystal's structure, and relaxing or resizing it with learned potentials"}, "values": {"filled_shells": {"Ho 5d": {"electrons_per_atom": 1.1, "centre_eV": -3.53, "lower_mark_eV": -5.4, "upper_mark_eV": -1.6}, "Fe 3d": {"electrons_per_atom": 5.6, "centre_eV": -6.19, "lower_mark_eV": -7.5, "upper_mark_eV": -2.6}, "O 2p": {"electrons_per_atom": 4.9, "centre_eV": -3.01, "lower_mark_eV": -5.5, "upper_mark_eV": -1.3}}, "states_at_the_fermi_level_per_eV_per_atom": 0.17, "mean_states_per_eV_per_atom_in_ranges_from_the_fermi_level": {"−1.5 to 0 eV": 0.3, "−0.3 to 0 eV": 0.18, "0 to 0.3 eV": 0.1, "0 to 1.5 eV": 0.12}, "shares_at_the_fermi_level_percent": {"O 2p": 74, "Fe 3d": 20, "Ho 5d": 2, "the rest": 4}, "states_at_the_fermi_level_per_eV_per_atom_of_its_element": {"Ho 5d": 0.015, "Fe 3d": 0.18, "O 2p": 0.2}}, "ground_state": {"method": "r²SCAN+U", "program": "our DFT code", "energy_above_hull_meV_per_atom": 36, "magnetic_order_without_4f_moments": "ferromagnetic"}, "notes_on_the_results": {"notes": ["Within 1.5 eV of the Fermi level the density of states, per eV and atom and averaged over about 0.1 eV, is highest (1.15) at the lower end of that range. Within 1.5 eV of the Fermi level it is lowest (0.057) at the upper end of that range.", "The remaining notes are on the crystal's structure and ground state.", "The Fe ions lie on a symmetry axis and, by a rough count from the net moment, may have their d level partly filled, and no run started from a Jahn–Teller distortion that alternates from ion to ion. So r²SCAN+U could have missed a gap that needs such a distortion, or an order of the orbitals or charges.", "The electrons with a U may settle in several states, and this is the lowest that a search found in this cell.", "The crystal comes out as a metal with its U, which suits insulators: a U favours moments, and an order of charges or orbitals that would open a gap can be missed."]}, "run_times": {"this_property": ["Our DFT code, r²SCAN+U single point with density of states (22 atoms, 6×6×6 k-mesh, 12×12×12 k-mesh for the density of states, spin-polarised): 51 s on 16 vCPUs (Intel Xeon)."]}}